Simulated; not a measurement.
{"formula": "Co3Ga4", "space_group": "R-3m", "property": "magnetocrystalline anisotropy and orbital moments", "method": {"name": "r²SCAN with spin–orbit coupling, in the projected form, by second variation, summed by tetrahedra, without the spins' canting", "program": "dft", "known_error": "On 20 ferromagnetic metals in our tests, given their measured structures and orders, it had the measured easy direction for 16 and the anisotropy constant within a factor of two for 10, but another order can reverse its sign. r²SCAN has no unique form for spins that can tilt. On 60 random magnets with small cells, in the DFT code but with smearing, older PAW data and coarser k-meshes, the spin–orbit part in its multicollinear form, which we trust less, differed from the projected form's by a median of 21%, and had the other sign for 6."}, "notes": ["In the calculated order, spins are opposed in 2/3 of the Co1–Co2 pairs at 2.77 Å and in 2/3 of the Co2–Co2 pairs at 3.83 Å. An element's sites are numbered as they come in the structure. The real crystal's pattern can be another.", "The anisotropy is for 0 K, and includes the dipolar energy. We haven't tested the orbital moments against measurements.", "The remaining notes are on the crystal's structure and ground state.", "r²SCAN puts the magnetic metals Cr, Fe and Co too low in energy beside many of their compounds, so one that has been made can seem unstable, most of all where that element is among its competing phases."], "caution": "The crystal's structure or ground state is in some doubt; see the notes after the results.", "values": {"anisotropy_constant_MJ_per_m3": 0.53, "anisotropy_energy_meV_per_magnetic_atom": 0.099, "easy_axis": "[0.50 1 −0.11]", "hard_axis": "a", "direction_is_clear_of_the_k_point_error": true, "orbital_moments_μB": {"spins along [0.50 1 −0.11]": {"Co1": 0.034, "Co2": 0.049}, "spins along [0.50 1 0.29]": {"Co1": 0.025, "Co2": 0.045}}}, "structure": {"cell": {"a": 4.016, "c": 19.319}, "sites": [["Co", "3a", 0, 0, 0], ["Co", "6c", 0, 0, 0.2544], ["Ga", "6c", 0, 0, 0.1292], ["Ga", "6c", 0, 0, 0.3811]], "relaxed_in": "r²SCAN", "starting_structure": "a calculated one from the Alexandria database"}, "ground_state": {"method": "r²SCAN", "program": "dft", "energy_above_hull_meV_per_atom": 34, "magnetic_order": "antiferromagnetic"}, "notes_on_the_results": {"notes": ["Spin–orbit coupling is added to the collinear state by second variation. In r²SCAN the spin moments within atomic spheres are Co1 ±0.52, Co2 ±0.74 μB.", "The easiest direction is [0.50 1 −0.11]. Spins along [0.50 1 0.29] cost 0.099 meV per magnetic atom more, and along a, the hardest, 0.124. The barrier between the first two is K = 0.53 MJ/m³, to within about 0.02 from the k-points and how they are summed. The order has less symmetry than the crystal, and this is for the domain whose spins are reversed by the shortest step along [110] and kept by that along a.", "In meV per magnetic atom, the energy along [0.50 1 0.29] less that along [0.50 1 −0.11] is made of +0.096 from spin–orbit coupling in second variation with smearing, +0.002 from removing the smearing and +0.001 from the dipolar fields between the atoms (without a sample's shape). Half the change in each element's spin–orbit energy is Co +0.084, Ga +0.009. That splits what two elements cause together equally between them, and would add up to the first part if second order were exact.", "Orbital moments are means over a site's atoms, projected on orthogonalised (Löwdin) atomic orbitals, in second variation, and positive where parallel to the atom's spin.", "The dipolar part is summed over the spin density of the run without spin–orbit coupling. It leaves out each atom's field on itself, taking an atom to be all the points that lie nearest to it.", "In its projected form, r²SCAN sees the spin density only along the direction that is being tested, so a tilt of the spins away from that direction has no exchange field. Symmetry lets the spins cant when they lie along some of these directions. The projected form leaves out the energy of that canting, which can exceed the whole anisotropy, and reverse its sign.", "The finest k-mesh has 2,016 points. The directions' energies are summed on it by tetrahedra, which have no smearing but converge more slowly with the k-mesh. The density, the spin and orbital moments and the elements' shares have a Gaussian smearing of 0.1 eV. The PAW data and the cutoff, of 561 eV, are the defaults of the DFT code.", "The remaining notes are on the crystal's structure and ground state.", "DFT often gives a metal weak moments that the real one lacks, so this one's may not be real.", "In its magnetic order, a distortion shifts atoms by up to 0.01 Å, which is averaged out in the structure that is given."]}, "run_times": {"this_property": ["r²SCAN single point (14 atoms, 252 k-points, spin-polarised): 78 s on 8 vCPUs (Intel Xeon).", "NumPy and SciPy, dipolar sum over the spin density: 6 s on 8 vCPUs (Intel Xeon).", "r²SCAN single point with force-theorem magnetic anisotropy, continued from the converged state (14 atoms, 252 k-points, 2,016-point k-mesh for the non-self-consistent bands, spin-polarised): 6.7 min on 8 vCPUs (Intel Xeon).", "Together these used 65 vCPU-minutes."]}}